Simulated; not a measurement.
{"formula": "GdAlO3", "space_group": "Pnma", "property": "Bader charges", "method": {"name": "r²SCAN, with Bader's analysis of the density", "program": "our DFT code", "known_error": "In our tests on over 100 crystals, our DFT code's and VASP's mean charges of an element differed by 0.01 e in the median, and by about 0.3 e at most, in perchlorates, where our DFT code's match a calculation with all the electrons."}, "notes": ["A Bader charge is not an oxidation state: in a salt it's usually smaller, and in an alloy it also counts how the atoms share the space.", "Our own script averages the atoms' charges, and gives any maximum of the density on a bond between two like atoms of a non-metal or metalloid to those atoms.", "The remaining notes are on the crystal's structure and ground state.", "The gap in r²SCAN is typically 20 to 30% too narrow, by our tests.", "r²SCAN can choose the wrong magnetic order, or give one to a crystal that really has none."], "structure": {"cell": {"a": 5.307, "b": 7.444, "c": 5.247}, "sites": [["Gd", "4c", 0.0397, 0.25, 0.491], ["Al", "4a", 0, 0, 0], ["O", "4c", 0.4849, 0.25, 0.5742], ["O", "8d", 0.2147, 0.5394, 0.7152]], "relaxed_in": "r²SCAN", "starting_structure": "a measured one from the Crystallography Open Database"}, "values": {"mean_charges_e": {"Gd": 2.16, "Al": 2.59, "O": -1.58}, "mean_basin_volumes_Å3": {"Gd": 13.5, "Al": 3.1, "O": 11.8}}, "ground_state": {"method": "r²SCAN", "program": "our DFT code", "energy_above_hull_meV_per_atom": 0, "magnetic_order": "antiferromagnetic"}, "run_times": {"this_property": ["Our DFT code, r²SCAN single point with Bader charges (20 atoms, 200 k-points, spin-polarised): 63 s on 16 vCPUs (AMD EPYC)."]}}